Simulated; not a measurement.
{"formula": "AgTaO3", "space_group": "R-3c", "property": "relaxed structure and ground state", "method": {"name": "vdW-DF3-opt2", "program": "VASP 6.6.1", "in_general": "The crystal is relaxed with density functional theory in VASP, a plane-wave PAW code, using vdW-DF3-opt2, a nonlocal van der Waals functional, with spin. DFT starts from a learned potential's guess (PET-MAD or PET-OMat) where that lies near the starting structure, and from the starting structure too where the guess goes far. A few collinear magnetic orders are tried wherever a moment survives, and the relaxation keeps the starting symmetry unless such an order lowers it. All this is at 0 K, for perfectly ordered crystals, without zero-point energy, spin–orbit coupling or a Hubbard U. VASP gives the energies, forces and stresses, and our own optimiser moves the atoms and the cell, with the stress corrected for the finite cutoff."}, "values": {"volume_Å3_per_atom": 12.15, "density_g_per_cm3": 9.2, "formation_energy_eV_per_atom": -2.157, "band_gap_eV": 1.85, "least_direct_gap_eV": 1.95, "magnetic_order": "none"}, "structure": {"cell": {"a": 5.516, "c": 13.836}, "sites": [["Ag", "6a", 0, 0, 0.25], ["Ta", "6b", 0, 0, 0], ["O", "18e", 0.4354, 0, 0.25]], "relaxed_in": "vdW-DF3-opt2", "starting_structure": "a measured one from the Crystallography Open Database", "before_relaxation": {"space_group": "R3c", "cell": {"a": 5.528, "c": 13.716}, "sites": [["Ag", "6a", 0, 0, 0], ["Ta", "6a", 0, 0, 0.2492], ["O", "18b", 0.0097, 0.4499, 0.4982]]}}, "measured": ["Measured at an unlisted temperature, in space group R3c: a = 5.528 Å and c = 13.716 Å (Zeitschrift für Kristallographie 177, 53, 1986; COD 8103400). The relaxed volume is 0.4% larger. The relaxed crystal is more symmetric than the measured one: its cell's shape differs by strains of up to 0.7%, and its atoms are displaced by up to 0.07 Å."], "notes_on_the_results": {"notes": ["Relaxed AgTaO₃: space group R-3c, 10 atoms in the primitive cell, 12.15 Å³ per atom, 9.20 g/cm³", "The crystal began in space group R3c with 10 atoms in the primitive cell, and ended within 0.03 Å of this higher symmetry.", "Neighbours: Ag has 9 O (3 at 2.40 and 6 at 2.82 Å) [3 more O at 3.11 Å]. Ta has 6 O at 2.00 Å [TaO₆ octahedron]. O has 2 Ta at 2.00 Å (159° apart) and 3 Ag (1 at 2.40 and 2 at 2.82 Å). The shortest Ag–Ta distance is 3.39 Å, Ag–Ag 3.93 Å and Ta–Ta 3.93 Å.", "Formation energy: −2.157 eV per atom, from fcc Ag (space group Fm-3m), bcc Ta (space group Im-3m) and O₂ molecules.", "Magnetism: no moments survive from a start with parallel spins.", "Band gap (vdW-DF3-opt2): 1.85 eV, indirect, from a point near k = (0.5, 0, 0.04) to the zone-boundary point k = (0, 0.5, 1). The least direct gap is 1.95 eV, at the zone-boundary point k = (0, 0.5, 1). Here k is in the reciprocal axes of the conventional cell."]}, "run_times": {"this_calculation": ["VASP, vdW-DF3-opt2 single point (10 atoms, 50 k-points, spin-polarised, light settings): 1.7 min on 16 vCPUs (Intel Xeon).", "The learned potential PET-OMat, finite-difference Hessian to precondition DFT's relaxation, 2 runs (10 atoms): 10 to 11 s each on 4 vCPUs (AMD EPYC).", "VASP, vdW-DF3-opt2 relaxation, 2 runs (10 atoms): 3.9 min (50 k-points, 6 steps) and 4.2 min (196 k-points, 3 steps) on 16 vCPUs.", "VASP, vdW-DF3-opt2 single point with band energies (10 atoms, 4×4×4 k-mesh, bands at 80 k-points): 2.4 min on 16 vCPUs (AMD EPYC).", "Together these used 3.3 vCPU-hours."]}}